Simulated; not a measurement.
{"formula": "BSCl", "space_group": "Pnma", "property": "relaxed structure and formation energy", "method": {"name": "r²SCAN+rVV10", "program": "dft", "known_error": "On layered crystals in our tests, it missed measured formation enthalpies by 0.08 eV per atom and volumes by 1.9% on average. Its competing phases and elements may have used any of our builds. Put on one zero, their energies agreed within 0.13 meV per atom in nine of ten, but about one magnetic run in fifty ended in another state."}, "notes": ["The hull is built from a list of measured and predicted phases of these elements, in the same method. Most of those were relaxed by a learned potential and then loosely by DFT, which in a few left the potential's cell as it was.", "Our list of phases has no other structure of this formula, so none was compared.", "The gap in r²SCAN+rVV10 is typically 20 to 30% too narrow, by our tests."], "values": {"formation_energy_eV_per_atom": -0.752, "energy_above_hull_meV_per_atom": 35, "cohesive_energy_eV_per_atom": 4.32, "band_gap_eV": 3.0, "gap_is_direct": true, "least_direct_gap_eV": 3.0, "density_g_per_cm3": 2.5, "volume_Å3_per_atom": 17.37, "magnetic_order": "none", "dimensions_of_bonding": 2, "is_polar": false, "nearest_neighbours_Å": {"B–Cl": 1.78, "B–S": 1.97}, "neighbours": {"B": "1 Cl at 1.78 Å and 3 S (2 at 1.97 and 1 at 1.99 Å)", "S": "3 B (2 at 1.97 and 1 at 1.99 Å)", "Cl": "1 B at 1.78 Å"}, "lowest_mixture_of_other_formulas": [{"formula": "B2S3", "space_group": "P2_1/c", "share_of_atoms": 0.556, "formation_energy_eV_per_atom": -0.479, "structure_is_from": "Alexandria"}, {"formula": "BCl3", "space_group": "P6_3/m", "share_of_atoms": 0.444, "formation_energy_eV_per_atom": -1.172, "structure_is_from": "the Materials Project"}], "energy_above_that_mixture_meV_per_atom": 35}, "structure": {"cell": {"a": 12.79, "b": 3.121, "c": 5.221}, "sites": [["B", "4c", 0.2076, 0.25, 0.1754], ["S", "4c", 0.2116, 0.25, 0.7951], ["Cl", "4c", 0.073, 0.25, 0.2629]], "relaxed_in": "r²SCAN+rVV10", "before_relaxation": {"source": "a calculated one from the Alexandria database", "space_group": "Pnma", "cell": {"a": 15.182, "b": 3.14, "c": 5.225}, "sites": [["B", "4c", 0.2125, 0.25, 0.1809], ["S", "4c", 0.2194, 0.25, 0.8001], ["Cl", "4c", 0.098, 0.25, 0.2594]]}}, "notes_on_the_results": {"notes": ["DFT reaches this structure both by itself and after a learned potential has taken the relaxation's first steps. No distortion of lower symmetry was looked for, except any that an order of spins or orbitals brings, so the crystal may be unstable against one.", "Through its 3 S and 1 Cl, B shares corners with 6 B (B–S–B 105 to 109°).", "The strongest bonds, judged by their lengths, form layers, and the shortest contact between those is Cl–Cl at 3.47 Å.", "The formation energy is relative to α-rhombohedral B, orthorhombic S₈ and Cl₂ molecules.", "No moments survive from a start with parallel spins.", "The band gap is direct, at Γ."]}, "run_times": {"relaxation_and_ground_state": ["The learned potential PET-MAD, first guess at the structure, which DFT may not use (12 atoms): 15 s on 4 vCPUs (AMD EPYC).", "r²SCAN+rVV10 single point, 2 runs (12 atoms, 48 k-points, spin-polarised): 16 to 17 s each on 4 vCPUs (Intel Xeon).", "r²SCAN+rVV10 relaxation, 4 runs (12 atoms): from 9 s (24 k-points, 8 steps) to 29 s (48 k-points, 8 steps) on 4 vCPUs (Intel Xeon), summing to 57 s.", "r²SCAN+rVV10 relaxation (12 atoms, 180 k-points, 2 steps): 5 s on 16 vCPUs (Intel Xeon).", "r²SCAN+rVV10 single point with band energies (12 atoms, 48 k-points, bands at 90 k-points): 9 s on 16 vCPUs (Intel Xeon).", "r²SCAN+rVV10 single point with band energies (12 atoms, 48 k-points, bands at 15 k-points): 10 s on 4 vCPUs (Intel Xeon).", "Together these used 11 vCPU-minutes."]}}